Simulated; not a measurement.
{"formula": "La2Zr2O7", "space_group": "Cmc2_1", "property": "electric field gradients and quadrupole couplings", "method": {"name": "r²SCAN", "program": "dft", "known_error": "In our tests on 74 crystals, 83 quadrupole couplings of various elements lay typically 10% from the measured ones, and within 25% four times in five, though small ones can be far off."}, "notes": ["The gradients are for atoms at rest. Vzz is the tensor's principal value of largest size. A coupling is the size of eQVzz/h, for the isotope's tabulated quadrupole moment Q (Stone, IAEA, INDC(NDS)-0833, 2021). A site's number counts its element's sites in the structure's order.", "The remaining notes are on the crystal's structure and ground state.", "The gap in r²SCAN is typically 20 to 30% too narrow, by our tests."], "caution": "Some of these results are doubtful; see the notes after them.", "values": {"sites": {"La1": {"Vzz_1e21_V_per_m2": 22.7, "asymmetry": 0.22, "Vzz_axis": "at 87° to its shortest bond (to O)", "isotope": "139La", "quadrupole_coupling_size_MHz": 113, "highest_NQR_line_MHz": 24.1}, "La2": {"Vzz_1e21_V_per_m2": 18.8, "asymmetry": 0.6, "Vzz_axis": "along b", "isotope": "139La", "quadrupole_coupling_size_MHz": 93.6, "highest_NQR_line_MHz": 19.3}, "Zr1": {"Vzz_1e21_V_per_m2": 7.17, "asymmetry": 0.06, "isotope": "91Zr", "quadrupole_coupling_size_MHz": 30.5, "highest_NQR_line_MHz": 9.15}, "Zr2": {"Vzz_1e21_V_per_m2": -5.88, "asymmetry": 0.26, "isotope": "91Zr", "quadrupole_coupling_size_MHz": 25.0, "highest_NQR_line_MHz": 7.4}, "O1": {"Vzz_1e21_V_per_m2": 1.41, "asymmetry": 0.4, "isotope": "17O", "quadrupole_coupling_size_MHz": 0.875, "highest_NQR_line_MHz": 0.255}, "O2": {"Vzz_1e21_V_per_m2": -1.42, "asymmetry": 0.41, "isotope": "17O", "quadrupole_coupling_size_MHz": 0.881, "highest_NQR_line_MHz": 0.256}, "O3": {"Vzz_1e21_V_per_m2": 0.78, "asymmetry": 0.2, "isotope": "17O", "quadrupole_coupling_size_MHz": 0.483, "highest_NQR_line_MHz": 0.144}, "O4": {"Vzz_1e21_V_per_m2": 1.36, "asymmetry": 0.74, "isotope": "17O", "quadrupole_coupling_size_MHz": 0.841, "highest_NQR_line_MHz": 0.232}, "O5": {"Vzz_1e21_V_per_m2": 2.15, "asymmetry": 0.88, "isotope": "17O", "quadrupole_coupling_size_MHz": 1.33, "highest_NQR_line_MHz": 0.359}, "O6": {"Vzz_1e21_V_per_m2": 0.79, "asymmetry": 0.78, "isotope": "17O", "quadrupole_coupling_size_MHz": 0.489, "highest_NQR_line_MHz": 0.134}, "O7": {"Vzz_1e21_V_per_m2": -0.94, "asymmetry": 0.72, "isotope": "17O", "quadrupole_coupling_size_MHz": 0.579, "highest_NQR_line_MHz": 0.16}}}, "structure": {"cell": {"a": 4.087, "b": 27.558, "c": 5.79}, "sites": [["La", "4a", 0, 0.0566, 0], ["La", "4a", 0, 0.2161, 0.4416], ["Zr", "4a", 0, 0.3423, 0.4534], ["Zr", "4a", 0, 0.4461, 0.9679], ["O", "4a", 0, 0.0415, 0.4389], ["O", "4a", 0, 0.1483, 0.9399], ["O", "4a", 0, 0.2849, 0.6849], ["O", "4a", 0, 0.2898, 0.195], ["O", "4a", 0, 0.3901, 0.7405], ["O", "4a", 0, 0.4114, 0.2746], ["O", "4a", 0, 0.4861, 0.6374]], "relaxed_in": "r²SCAN", "starting_structure": "a guess, made by putting other elements into another crystal's structure, and relaxing or resizing it with learned potentials"}, "ground_state": {"method": "r²SCAN", "program": "dft", "energy_above_hull_meV_per_atom": 70, "magnetic_order": "none"}, "notes_on_the_results": {"notes": ["Where the asymmetry is near 1, Vzz's sign and axis say little.", "The remaining notes are on the crystal's structure and ground state.", "The crystal lies 70 meV per atom above another structure of this formula, a measured one (COD 2002248) in space group Fd-3m."]}, "run_times": {"this_property": ["r²SCAN single point with electric field gradients (22 atoms, 189 k-points): 14 s on 16 vCPUs (AMD EPYC)."]}}